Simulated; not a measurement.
{"formula": "Ca2SiO4", "space_group": "Pnma", "property": "point defect", "of": {"defect": "interstitial Si"}, "method": {"name": "HSE06 supercell at one k-point, with the atoms relaxed from where r²SCAN left them after a search in PBEsol, and corrected for its size, with r²SCAN's changes of energy in a larger supercell of 280 atoms", "program": "VASP 6.6.1, with our DFT code for the band gap and the permittivities, and pydefect 0.10.1 for the correction", "known_error": "This sort of defect wasn't checked systematically, but donors' levels deeper than 0.1 eV were 0.3 eV from measured ones on average, and anion vacancies' 0.5 eV; those tests had no larger supercell and no relaxation in the hybrid."}, "notes": ["Charges from +4 to 0 were calculated, in a supercell of 112 atoms whose images lie 12.2 Å apart. There, at one mean-value k-point, away from Γ, VASP relaxed 35 defect structures with PBEsol, and then, with r²SCAN, the best at each charge that the defect held. A relaxation stops, often at its first step in the second functional, once it is predicted to gain under 4 meV more in the first or 8 meV in the second, and that gain is counted. One that runs out of steps may have up to 50 meV left. The size correction (after Kumagai and Oba) uses a static permittivity of 7.2 to 8.1 by axis.", "Each charge's spin was chosen at a k-point that splits degenerate levels, and in PBEsol unless another came close there, so a higher one may be the true one. Only its likeliest places were calculated, so a lower one may have been missed. Only the nearest neighbours are listed, so longer bonds may be left out.", "The remaining notes are on the crystal's structure and ground state.", "The gap in r²SCAN is typically 20 to 30% too narrow, by our tests."], "caution": "Some of these results are doubtful; see the notes after them.", "structure": {"cell": {"a": 11.206, "b": 6.748, "c": 5.075}, "sites": [["Ca", "4a", 0, 0, 0], ["Ca", "4c", 0.2193, 0.25, 0.4903], ["Si", "4c", 0.4036, 0.25, 0.9272], ["O", "4c", 0.0391, 0.25, 0.7028], ["O", "4c", 0.4073, 0.25, 0.2475], ["O", "8d", 0.1623, 0.5555, 0.297]], "relaxed_in": "r²SCAN", "starting_structure": "a measured one from the Crystallography Open Database"}, "values": {"host_band_gap_eV": 5.95, "stable_charges": [4, 2, 1, 0], "further_charges_may_be_stable": true, "transition_levels": [{"charges": "+4/+2", "above_valence_band_eV": 2.94, "below_conduction_band_eV": 3.0}, {"charges": "+2/+1", "above_valence_band_eV": 3.55, "below_conduction_band_eV": 2.4}, {"charges": "+1/0", "above_valence_band_eV": 4.76, "below_conduction_band_eV": 1.19}]}, "ground_state": {"method": "r²SCAN", "program": "our DFT code", "energy_above_hull_meV_per_atom": 0, "magnetic_order": "none"}, "notes_on_the_results": {"notes": ["VASP then relaxed the perfect cell and five of the defect's structures in HSE06, on the same lattice. The perfect cell's atoms moved by up to 0.01 Å, which gained 0.02 eV, and the defect's structures were given the same moves beforehand. The valence-band top is the perfect cell's highest level, moved by r²SCAN's step from its k-point to the true top. The gap of 5.95 eV is HSE06's by our DFT code on r²SCAN's structure, plus the 0.02 eV by which relaxing widened it at the cell's k-point.", "With r²SCAN, VASP also relaxed the states that are stable or nearly so in a larger supercell, of 280 atoms whose images lie 16.6 Å apart, and corrected them likewise. That changed their energies by +0.02 eV at +4, −0.03 eV at +3, −0.01 eV at +2, −0.04 eV at +1 and +0.03 eV at 0. HSE06 wasn't run in that cell, and its energies at those charges are given the same changes.", "As the Fermi level rises through the gap, the defect's charge goes from +4 to +2, then +1, then 0. (+4/+2) lies 2.94 eV above the valence-band top and 3.00 eV below the conduction-band bottom. It takes more than one electron at once (negative U), and there the charge +3 lies 0.38 eV higher. (+2/+1) lies 3.55 eV above the valence-band top and 2.40 eV below the conduction-band bottom. (+1/0) lies 4.76 eV above the valence-band top and 1.19 eV below the conduction-band bottom. No negative state was found to be stable in the gap.", "Counting from the valence-band top, the study from r²SCAN's energies, in HSE06's gap of 5.93 eV on r²SCAN's structure, has (+4/+2) at 2.83 eV; (+2/+1) at 3.45 eV; (+1/0) at 4.71 eV.", "At a charge of +2, it has 3 O at 1.77 Å, and one Ca atom has moved 1.4 Å away from it. At a charge of +1, with one unpaired electron and 54% of the atoms' spin on one Si, it has 2 O at 1.73 to 1.76 Å. At a charge of 0, it has 2 O at 1.83 to 1.87 Å. At a charge of +4, it has 4 O at 1.65 Å, and one Ca atom has moved 1.6 Å away from it.", "The defect's own relaxation in HSE06 gained 0.04 eV at +4, 0.05 eV at +3, 0.03 eV at +2, 0.03 eV at +1 and 0.03 eV at 0.", "The following capture's numbers are only for information, and aren't settled, since one of its two states isn't counted as stable. At a charge of +3 the defect can capture a hole from the valence-band top, which frees 3.33 eV. The atoms then move, by 4.0 amu^½ Å in mass-weighted distance, and give 2.89 eV to phonons, so the emission peaks at 0.44 eV. Of that relaxation, 0.48 eV is the correction for the cell's size, mostly for the ions' polarisation beyond it. The motion and its forces are only those within the cell. By the forces that set off that motion, the phonons' mean energy is 63 meV, and so the Huang–Rhys factor is 46. That makes the band 1.00 eV wide at half its height in the cold, and 1.09 eV at 300 K. The two states' parabolas cross 0.02 eV up, which is the classical barrier to capture without light. Any error in HSE06's gap passes into these energies. This capture is at the level (+4/+3), 3.33 eV above the valence-band top and 2.62 eV below the conduction-band bottom. That isn't among the levels above, since the state at a charge of +3 misses being stable by 0.38 eV where it comes nearest. In that state, with one unpaired electron and 79% of the atoms' spin on one Si and two O, it has 4 O at 1.70 to 1.80 Å, and one Ca atom has moved 1.5 Å away from it.", "No run was made at a negative charge, since the search stops where PBEsol shows no level of the defect's own for more electrons, so such a state isn't ruled out.", "HSE06 often makes so wide a gap too narrow, by a few tenths of an eV or, in the widest, by over 2 eV, so levels may lie further from one edge or both than is given, and one just inside the true gap may be missed."]}, "run_times": {"this_property": ["Our DFT code, r²SCAN single point (28 atoms, 24 k-points): 14 s on 4 vCPUs (AMD EPYC).", "Our DFT code, HSE06 single point with band energies (28 atoms, 18 k-points, bands at 8 k-points): 2.5 min on 16 vCPUs (AMD EPYC).", "Our DFT code, r²SCAN single point with band energies (28 atoms, 64 k-points, bands at 4 k-points): 24 s on 4 vCPUs (AMD EPYC).", "Our DFT code, r²SCAN DFPT Γ-point phonons, permittivity and Born charges with their ground state (28 atoms, 24 k-points, further k-points of its own for the field's response): 63 s on 16 vCPUs (AMD EPYC).", "pydefect, finite-size charge corrections, 40 runs: 2 to 4 s each on 4 vCPUs (AMD EPYC), summing to 93 s.", "Its runs, timed or not, include those on the perfect crystal, and the semilocal search for the defect's structures."]}}